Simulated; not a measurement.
{"step": "SiH2F* → SiHF* + H*", "face": "Mo₃Si(110)", "about": "Part of a network of reactions for the thermal atomic layer deposition of Mo3Si on itself. The slab was cut from the crystal at rev-vdW-DF2's lattice (a = 4.891 Å), and is 6.7 Å thick, with its lowest 44% of atoms held and Si outermost. In rev-vdW-DF2 it had the lowest surface energy of 15 endings of 5 low-index faces that aren't polar, each in its smallest cell, at chemical potentials midway between those of the film's equilibria with its two neighbouring solids. In rev-vdW-DF2's tests of this slab with Cl, CO and an adatom, a finer k-mesh than the energies' moved an energy of adsorption by up to 0.008 eV (0.5%), a wider cell (where the site was the same) by 0.005 eV (0.3%), and more held layers by 0.05 eV (3.1%), where the percentages are of those energies' mean size.", "method": "Plane-wave PAW DFT in our DFT code. rev-vdW-DF2 made the structures and vibrations, from starts that learned potentials proposed, and r²SCAN+rVV10, optB88-vdW and RPBE are single points on those structures. optB88-vdW is close kin to rev-vdW-DF2, so their agreement shows little, and RPBE has no dispersion, so it binds large fragments too weakly. A star marks what is adsorbed. Each fragment is alone in its cell on a clean face, where a film that grows is crowded and rough. Energies are electronic, with no zero-point energy unless they say so. The slab is Mo48Si24, with its lowest 32 atoms held, in a cell of 1.35 nm² by 22.5 Å, with a dipole correction. Its k-mesh is 2×2 shifted for structures and 3×3 shifted for energies, which are extrapolated from a Gaussian smearing of 0.2 eV. Each energy had a search for lower electronic states. rev-vdW-DF2's also tested for a magnet, and the other methods have spin only where it found one. Wavenumbers are with the slab held still, so by the reduced mass the stretch of a bond to one of its atoms is too low, by up to about half where that atom is much the lighter. Reactants and products are each at their lowest found, and apart, from runs that aren't among those timed here. Atoms count as bonded within 1.22 times the sum of their covalent radii plus 0.1 Å, and hollows of different stacking aren't told apart.", "search": "The learned potential PET-MAD began 18 scans and 40 guesses with the bonds half made, and refined the lowest, which it also tried at 24 other places. Another learned potential climbed from 32 copies of the lowest tops. DFT tried 3 of the lowest paths, and a lower one may exist. Moves between sites and conformers are taken to be faster than the step. One calculator jumped between all these structures, which is the likely cause of any warning on its trajectory's energy.", "known_errors": ["Against 15 barriers of small molecules on Ru, Rh, Ir and NiAl, derived from measurements (three are those of functionals that match molecular beams, one of them RPBE), the mean absolute error was 0.41 eV (46% of the mean size) in rev-vdW-DF2, 0.50 (55%) in r²SCAN+rVV10, 0.35 (39%) in optB88-vdW and 0.16 (18%) in RPBE. On average rev-vdW-DF2 put the 7 from the gas 0.56 eV (77%) too low, the 5 splittings on the surface 0.29 eV (31%) too low and the 3 recombinations 0.28 eV (22%) too high. In rev-vdW-DF2, 29 differences between them of over 0.2 eV (0.87 on average) were 58% off, and 86% had the right sign. So rev-vdW-DF2 missed our pass mark (0.2 eV and 25%, with differences under 50% off and 85% right in sign). RPBE met it. Trends between faces are barely tested. No measured case had a halogen, a precursor or a large ligand, or was on Mo or a silicide.", "A random 162 steps were searched again on PET-MAD alone, about three times as hard and from another seed. In rev-vdW-DF2 its top was over 0.1 eV lower (about 14% of a typical barrier) in 24, and that much higher in 11. Only 10 of the lower ones were converged saddles that lead to the products, and those were at most 0.5 eV lower.", "As a test of the program alone, VASP made r²SCAN+rVV10 single points on the same structures for 1099 steps of smaller fragments without spin. Its barriers differed from our DFT code's by a mean 0.004 eV (0.6% of their mean size), and by at most 0.03."], "outcome": "The top is a saddle that was converged on DFT's forces, with a negative curvature along its mode. DFT relaxations from its two sides gave the structures before and after it. Those could stop at 0.05 eV/Å, so either may be a shelf and no true minimum.", "top_above_the_reactants_eV": {"rev-vdW-DF2": 0.12, "r²SCAN+rVV10": 0.04, "optB88-vdW": 0.23, "RPBE": 0.17, "range": "0.19 eV, 136% of their mean size (0.19 eV without RPBE)"}, "reaction_energy_eV": {"rev-vdW-DF2": 0.12, "r²SCAN+rVV10": 0.05, "optB88-vdW": 0.23, "RPBE": 0.2, "range": "0.18 eV, 120% of their mean size (0.18 eV without RPBE)", "signs": "agree"}, "rates": {"about": "By transition-state theory, at kT/h over the highest in free energy of the top and the two sides, with no tunnelling, diffusion or count of equivalent paths. Where two fragments meet, a constant is per site, and is to be multiplied by both coverages. The adsorbate's atoms vibrate harmonically on a rigid slab, with imaginary modes and those under 50 cm⁻¹ raised to that, which understates the entropy of what is loosely bound.", "°C": [200, 300, 400], "forward": {"rev-vdW-DF2_zero_point_change_to_the_top_eV": -0.08, "rev-vdW-DF2_prefactor_over_the_top_at_300_°C_per_s": "7.8e+12", "log10_rate_constant_per_s": {"rev-vdW-DF2": [12.0, 12.2, 12.4], "r²SCAN+rVV10": [12.7, 12.8, 12.9], "optB88-vdW": [10.7, 11.2, 11.5], "RPBE": [11.1, 11.5, 11.8], "range": [2.0, 1.6, 1.4], "range_without_RPBE": [2.0, 1.6, 1.4]}}, "backward": "In every method its free energy only falls, so it's at the theory's ceiling of kT/h, about 1e13 per s."}, "in_rev-vdW-DF2": {"apart": {"SiH2F*": "Si to 2 Mo and 2 Si; H to 1 Mo", "SiHF*": "Si to 2 Mo and 2 Si; H to 1 Mo", "H*": "H to 3 Mo"}, "along_the_path": {"before": {"eV_against_the_top_on_the_structures_mesh": -0.09, "parting_Si2–H3_Å": 1.74, "bonded": "Si to 2 Mo and 2 Si; H to 1 Mo (×2)"}, "top": {"eV_against_the_top_on_the_structures_mesh": 0.0, "parting_Si2–H3_Å": 2.29, "bonded": "Si to 2 Mo and 2 Si; H to 1 Mo (×2)"}, "after": {"eV_against_the_top_on_the_structures_mesh": -0.03, "parting_Si2–H3_Å": 2.66, "bonded": "Si to 2 Mo and 2 Si; H to 1 Mo and 1 Si; H to 1 Mo"}}, "at_the_top": {"bonds_to_the_slab_Å": {"Si2–Mo(s)": [2.41, 2.5], "Si2–Si(s)": [2.42, 2.68], "H3–Mo(s)": [1.78], "H4–Mo(s)": [1.82]}, "own_bonds_Å": {"F1–Si2": 1.6, "Si2–H4": 1.71}, "bader_charge_e": -0.42, "bader_charges_e": {"F1": -0.85, "Si2": 1.22, "H3": -0.29, "H4": -0.51}, "work_function_eV": {"clean": 4.7, "with_it": 4.83}, "d_band_centre_of_the_bonded_atoms_when_clean_eV": -0.28, "largest_move_of_a_slab_atom_Å": 0.19, "wavenumbers_cm-1": "464i 88 132 171 263 306 534 578 877 1093 1559 1624", "structure_Å": "F1 0.00 0.00 2.98; Si2 0.03 0.09 1.38; H3 0.72 -2.08 1.15; H4 -0.68 1.64 1.35; Mo(s) 0.22 -1.48 -0.44; Mo(s) -0.56 1.66 -0.46; Si(s) -2.17 -0.54 0.00; Si(s) 1.91 0.77 0.01"}}, "run_times": ["a search for a fragment's poses with the learned potential PET-MAD (76 atoms): 112 s on 16 vCPUs (AMD EPYC).", "a search for a step's saddles with the learned potential PET-MAD (76 atoms): 577 s on 16 vCPUs (AMD EPYC).", "rev-vdW-DF2 search for a saddle and its ends in our DFT code, with the learned potential PET-MAD choosing the steps, 2 runs (76 atoms): 238 to 492 s each on 16 vCPUs (AMD EPYC).", "rev-vdW-DF2 relaxation of a slab in our DFT code (72 atoms): 31 s on 16 vCPUs (AMD EPYC).", "rev-vdW-DF2 single point on a slab in our DFT code, with a search for lower electronic states, 3 runs (72 to 76 atoms): 19 to 476 s each on 16 vCPUs (AMD EPYC).", "r²SCAN+rVV10 single point on a slab in our DFT code, with a search for lower electronic states, 2 runs (72 to 76 atoms): 95 to 173 s each on 16 vCPUs (AMD EPYC).", "optB88-vdW single point on a slab in our DFT code, with a search for lower electronic states, 2 runs (72 to 76 atoms): 30 to 61 s each on 16 vCPUs (AMD EPYC).", "RPBE single point on a slab in our DFT code, with a search for lower electronic states, 2 runs (72 to 76 atoms): 39 to 52 s each on 16 vCPUs (AMD EPYC).", "searches for saddles and their ends with a learned potential, and not DFT (76 atoms): 22 s on one shared H100.", "rev-vdW-DF2 force constants of an adsorbate by finite differences in our DFT code (76 atoms): 406 s on 16 vCPUs (Intel Xeon)."]}